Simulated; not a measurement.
{"series": "W adatoms on Mo(110), under strain", "what_changes": "the biaxial strain", "about": "These values are gathered from the members' own records, and the series may have further members that aren't given here. A pair of members is compared in the methods that have both. The methods disagree on it if two put it in opposite orders, each by more than any stated margin, and it's otherwise too close to tell if one is within that margin. Signs are counted likewise. A percentage is null where the mean size is within the margin. Agreement between methods doesn't show that they're right.", "quantities": [{"quantity": "barrier for hopping, in the easiest direction, in eV", "methods_and_checks": [{"for": ["3% of biaxial compression", "1.5% of biaxial compression", "1.5% of biaxial tension", "3% of biaxial tension"], "about": "Plane-wave PAW in the DFT code. Sites and paths were searched on a learned potential that was corrected to each member's first method, and were converged in every semilocal one, while any hybrid's values are single points. A barrier for hopping is the highest saddle on the lowest route that was found from the adatom's lowest site to a copy of it, less that site's energy. On flat faces, mostly of metals, r²SCAN+rVV10's barriers have a median error of 26% against 87 measurements, which misses our mark of 20%. No strained, capped, alloyed or partly covered metal was among them."}, {"for": ["no strain"], "about": "Plane-wave PAW in the DFT code. Sites and paths were searched on a learned potential that was corrected to each member's first method, and were converged in every semilocal one, while any hybrid's values are single points. A barrier for hopping is the highest saddle on the lowest route that was found from the adatom's lowest site to a copy of it, less that site's energy. On flat faces, mostly of metals, r²SCAN+rVV10's barriers have a median error of 26% against 87 measurements, which misses our mark of 20%."}], "members": [{"member": "3% of biaxial compression", "r²SCAN+rVV10": 0.703, "PBEsol": 0.699, "RPBE": 0.668}, {"member": "1.5% of biaxial compression", "r²SCAN+rVV10": 0.707, "PBEsol": 0.702, "RPBE": 0.671}, {"member": "no strain", "r²SCAN+rVV10": 0.713, "PBEsol": 0.712, "RPBE": 0.677}, {"member": "1.5% of biaxial tension", "r²SCAN+rVV10": 0.725, "PBEsol": 0.727, "RPBE": 0.686}, {"member": "3% of biaxial tension", "r²SCAN+rVV10": 0.742, "PBEsol": 0.748, "RPBE": 0.699}], "agreement": {"margin": 0.02, "all methods": {"on_each_member's_sign": {"agree": 5, "disagree": 0}, "on_each_pair's_order": {"agree": 3, "disagree": 0, "too_close_to_tell": 7}}, "PBEsol against r²SCAN+rVV10": {"on_each_member's_sign": {"agree": 5, "disagree": 0}, "on_each_pair's_order": {"agree": 4, "disagree": 0, "too_close_to_tell": 6}, "mean_difference": -0.0004, "mean_absolute_difference_as_percent_of_the_mean_size": 0.5, "mean_absolute_difference_in_changes_between_members_as_percent_of_their_mean_size": null}, "RPBE against r²SCAN+rVV10": {"on_each_member's_sign": {"agree": 5, "disagree": 0}, "on_each_pair's_order": {"agree": 3, "disagree": 0, "too_close_to_tell": 7}, "mean_difference": -0.0378, "mean_absolute_difference_as_percent_of_the_mean_size": 5.3, "mean_absolute_difference_in_changes_between_members_as_percent_of_their_mean_size": null}}}, {"quantity": "adsorption energy, in eV", "methods_and_checks": ["Plane-wave PAW in the DFT code. Sites and paths were searched on a learned potential that was corrected to each member's first method, and were converged in every semilocal one, while any hybrid's values are single points. An adsorption energy is from the clean slab and the free atom, and is negative where the atom binds. Against 26 measured adsorption energies of metal atoms, nearly all on metals, r²SCAN+rVV10's median error is 26% (0.53 eV; always guessing the measured median gives 15%), and it binds too strongly in 21. That misses our mark of 10%."], "members": [{"member": "3% of biaxial compression", "r²SCAN+rVV10": -6.364, "PBEsol": -7.221, "RPBE": -5.98}, {"member": "1.5% of biaxial compression", "r²SCAN+rVV10": -6.422, "PBEsol": -7.261, "RPBE": -6.02}, {"member": "no strain", "r²SCAN+rVV10": -6.472, "PBEsol": -7.308, "RPBE": -6.059}, {"member": "1.5% of biaxial tension", "r²SCAN+rVV10": -6.542, "PBEsol": -7.378, "RPBE": -6.122}, {"member": "3% of biaxial tension", "r²SCAN+rVV10": -6.614, "PBEsol": -7.456, "RPBE": -6.185}], "agreement": {"margin": 0.02, "all methods": {"on_each_member's_sign": {"agree": 5, "disagree": 0}, "on_each_pair's_order": {"agree": 10, "disagree": 0}}, "PBEsol against r²SCAN+rVV10": {"on_each_member's_sign": {"agree": 5, "disagree": 0}, "on_each_pair's_order": {"agree": 10, "disagree": 0}, "mean_difference": -0.842, "mean_absolute_difference_as_percent_of_the_mean_size": 13.0, "mean_absolute_difference_in_changes_between_members_as_percent_of_their_mean_size": 7.7}, "RPBE against r²SCAN+rVV10": {"on_each_member's_sign": {"agree": 5, "disagree": 0}, "on_each_pair's_order": {"agree": 10, "disagree": 0}, "mean_difference": 0.41, "mean_absolute_difference_as_percent_of_the_mean_size": 6.3, "mean_absolute_difference_in_changes_between_members_as_percent_of_their_mean_size": 17.4}}}]}